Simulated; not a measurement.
{"formula": "Mn2Br3Cl", "space_group": "C2/m", "property": "band gap", "method": {"name": "HSE06, without phonons or spin–orbit coupling", "program": "dft"}, "notes": ["Whether the gap is direct is judged in the zone of the magnetic cell, which is twice as large as the crystal's primitive cell and folds its bands.", "Excitations within a partly filled d shell can absorb light far below this gap.", "The remaining notes are on the crystal's structure and ground state.", "r²SCAN+U+rVV10 can choose the wrong magnetic order, or give one to a crystal that really has none."], "values": {"band_gap_eV": 4.13, "gap_type": "direct", "least_direct_gap_eV": 4.13, "sizes_of_the_largest_moments_within_atomic_spheres_μB": {"Mn": 4.51}}, "structure": {"cell": {"a": 16.499, "b": 3.823, "c": 13.212, "beta": 131.25}, "sites": [["Mn", "4i", 0.2505, 0, 0.3742], ["Mn", "4i", 0.2483, 0, 0.8723], ["Br", "4i", 0.1271, 0, 0.9386], ["Br", "4i", 0.1263, 0, 0.4422], ["Br", "4i", 0.3737, 0, 0.8101], ["Cl", "4i", 0.3587, 0, 0.2979]], "relaxed_in": "r²SCAN+U+rVV10 (U = 1.7 eV on Mn)", "starting_structure": "a calculated one from the Alexandria database"}, "ground_state": {"method": "r²SCAN+U+rVV10", "program": "dft", "energy_above_hull_meV_per_atom": 4, "band_gap_eV": 3.51, "magnetic_order": "antiferromagnetic"}, "notes_on_the_results": {"on_the_method": {"known_error": "We have no test on such salts of divalent manganese, and in our tests on ten ionic halides without moments, to which it gave 4 to 6 eV, HSE06 was 1.1 to 2.6 eV narrower than the measured band gap."}}, "run_times": {"this_property": ["HSE06 single point with band energies (24 atoms, 15 k-points, bands at 9 k-points, spin-polarised): 54 s on 16 vCPUs (AMD EPYC)."]}}